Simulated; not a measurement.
{"material": "amorphous C₅₄B₂₆Si₁₁N₉ at 2.165 g/cm³", "nominal_atomic_percent": {"B": 26.0, "C": 54.0, "N": 9.0, "Si": 11.0}, "how_its_cells_were_made": "Learned potentials (NEPs) cooled 6 melts of about 100 atoms (starting temperature 3800 to 4200 K) at 8.4 to 35 K/ps, at the stated density. Of several coolings of each, the amorphous one of lowest energy was annealed by the learned potential PET-MAD. The amorphous ones were 5 from NEP89. VASP, in r²SCAN+rVV10 without spin, then relaxed each glass's atoms at 0 K. Springs hindered gas molecules from forming while it was hot. The density is an input. So fast a quench leaves far more dangling bonds than a real film has, and the composition may really crystallise or unmix.", "remarks": ["Some of these results are doubtful; see the notes after them."], "cell": "Number 4 of 5. One cell's values scatter about the glass's.", "atoms_in_the_cell": {"B": 25, "C": 53, "N": 9, "Si": 11}, "structure": {"method": "A learned potential's quench, last relaxed in r²SCAN+rVV10 by our DFT code.", "cubic_cell_side_angstrom": 10.096, "positions_angstrom": {"B": [[9.04, 3.4, 6.44], [5.02, 0.07, 4.52], [6.46, 1.93, 3.46], [1.06, 4.08, 8.07], [3.93, 8.12, 9.87], [2.09, 9.05, 8.24], [7.15, 3.87, 7.84], [6.18, 0.57, 1.12], [2.36, 2.91, 9.88], [3.73, 8.12, 3.99], [1.45, 1.47, 8.89], [1.57, 6.94, 2.41], [7.12, 9.93, 8.08], [0.95, 4.54, 5.43], [6.89, 3.1, 2.13], [1.66, 2.68, 3.85], [0.48, 0.71, 2.68], [9.3, 7.39, 0.9], [6.18, 1.89, 7.9], [7.91, 2.54, 8.6], [5.68, 5.46, 5.84], [8.38, 8.22, 4.73], [9.22, 5.36, 0.19], [4.79, 8.78, 1.08], [6.52, 3.8, 3.84]], "C": [[7.01, 9.01, 9.33], [3.7, 0.86, 4.63], [0.13, 5.8, 6.86], [4.96, 4.95, 7.25], [9.18, 6.5, 6.34], [6.83, 7.75, 8.82], [8.17, 6.48, 0.24], [9.31, 3.02, 3.04], [1.52, 8.48, 2.72], [6.25, 1.04, 4.69], [0.43, 3.59, 3.52], [0.45, 9.31, 2.21], [0.25, 6.22, 0.86], [6.91, 6.65, 9.79], [6.75, 6.48, 6.48], [0.26, 10.09, 7.03], [1.59, 6.16, 1.07], [1.22, 7.9, 7.52], [5.18, 6.01, 4.23], [8.3, 0.97, 2.01], [6.48, 3.99, 5.45], [5.9, 3.84, 1.21], [2.56, 4.57, 5.31], [1.95, 5.44, 8.23], [3.82, 6.54, 4.1], [6.86, 9.05, 6.82], [0.37, 5.04, 3.97], [1.18, 6.49, 7.51], [6.96, 1.53, 2.02], [0.19, 4.27, 6.79], [3.79, 2.21, 5.14], [5.79, 4.48, 8.27], [0.95, 2.98, 9.13], [6.72, 7.76, 7.25], [7.73, 4.26, 6.29], [2.59, 0.33, 3.91], [8.13, 3.89, 2.89], [2.79, 3.15, 4.79], [0.22, 8.6, 6.71], [7.26, 9.67, 0.48], [9.48, 8.86, 1.41], [1.62, 1.23, 3.47], [7.71, 1.18, 8.01], [1.52, 5.93, 3.61], [9.35, 7.87, 5.96], [2.69, 5.71, 4.29], [8.4, 9.8, 1.27], [7.93, 5.8, 6.29], [9.37, 1.63, 2.55], [5.4, 4.98, 1.87], [5.6, 4.96, 3.27], [1.24, 0.26, 7.96], [2.54, 9.0, 3.56]], "N": [[5.16, 1.8, 9.03], [3.39, 3.9, 9.99], [4.81, 0.12, 1.04], [5.58, 7.81, 1.85], [3.33, 9.13, 9.0], [5.04, 8.75, 4.25], [4.0, 6.68, 9.86], [2.55, 1.49, 9.84], [7.88, 7.21, 3.75]], "Si": [[3.22, 4.85, 7.02], [8.98, 1.27, 6.53], [9.32, 3.45, 9.69], [6.12, 7.55, 3.51], [5.06, 3.45, 9.67], [5.58, 2.37, 5.92], [2.75, 5.52, 9.88], [3.99, 0.6, 9.68], [8.68, 5.6, 3.43], [7.54, 9.95, 5.3], [5.36, 6.44, 0.8]]}}, "density": {"method": "It's an input.", "g_per_cm3": 2.16}, "pressure": {"method": "The static pressure at that density, in r²SCAN+rVV10 by our DFT code.", "known_error": "It was within 1.5 GPa of VASP's in 19 films. It depends on the quench, and isn't a prediction of a deposited film's stress.", "gpa": -2.4}, "thermal_conductivity": {"method": "Calculated by the harmonic theory of Allen and Feldman, in r²SCAN+rVV10 without spin, by our plane-wave PAW DFT code. That relaxed the cell's atoms again at its volume, to 0.003 eV/Å, and found its force constants by perturbation theory, at 500 eV and the k-point (¼, ¼, ¼). They were interpolated to 4×4×4 wavevectors. The long-ranged forces of the Born charges are left out in this cell, where the filled and empty levels at that k-point, which may be a defect's, lie within 0.5 eV, and the levels there are smeared by 0.05 eV. A mode's diffusivity sums its couplings to the others by the heat flux, and we gave that sum's delta function a Gaussian's standard deviation of 2.3 meV, which is four spacings of the lower half of the modes. The modes have Bose–Einstein statistics, and the structure is frozen at every temperature. Anharmonicity, the long free paths of sound waves, any electrons' heat and a film's interfaces are left out.", "known_error": "It failed its check, and can read far too low. For 17 films of silicon nitride, silicon and carbon at room temperature, it gave a median 0.7 of the measured value, and 0.4 to 1.0 for eight in ten. It told them apart no better than one constant does. Hydrogenated silicon came out at a third of the measured value, and a bulk diamond-like carbon at under a tenth. Three carbon films read 0.8 to 1.5 at room temperature, and 0.4 to 0.9 at 100 K.", "cautions": ["Some of these results are doubtful; see the notes after them."], "at_300_k_w_per_m_k": 1.4, "along_x_y_and_z_at_300_k_w_per_m_k": [1.44, 1.87, 0.902], "by_temperature_w_per_m_k": {"100 K": 0.472, "150 K": 0.781, "200 K": 1.04, "250 K": 1.25, "300 K": 1.4, "400 K": 1.62, "500 K": 1.75, "600 K": 1.83}, "notes_on_the_results": {"cautions": ["In this cell, halving or doubling the Gaussian changes the value at 100 K by 11%."]}}, "notes_on_the_results": {"remarks": ["1 of the 6 melts ended with crystallites or stacked layers, and is left out."]}, "run_times": ["r²SCAN+rVV10 relaxation, perturbation theory and Allen–Feldman sums in our DFT code (98 atoms): 367 s on 16 vCPUs (AMD EPYC)."]}